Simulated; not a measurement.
{"formula": "Y4Hf3O12", "space_group": "P-1", "property": "point defect", "of": {"defect": "Dy on Y's site", "site": ["Y", "2i", 0.1909, 0.3888, 0.6822]}, "method": {"name": "r²SCAN supercell at one k-point, searched from several starting structures in PBEsol, corrected for its size, and set against HSE06's band edges, with the 4f electrons of Dy held in the core, as many as Dy³⁺ has", "program": "VASP 6.6.1, with our DFT code for the band edges and the permittivity, and pydefect 0.10.1 for the correction", "known_error": "This sort of defect wasn't checked systematically, but donors' levels deeper than 0.1 eV were 0.4 eV from measured ones on average, and anion vacancies' 0.6 eV; any level at which the 4f shell of Dy gains or loses an electron is missing, and so is any charge that needs one; formation energies were 0.5 eV off for Schottky and Frenkel pairs, nearly all in halides, and a like calculation of neutral oxygen vacancies was 0.8 eV off."}, "notes": ["The 4f electrons of Dy are held in the core, so any band edge, level or trapping that they would bring is left out.", "O₂ is taken as no richer than at 1000 K and 1 bar, and all else is at 0 K.", "An electron that might trap itself beside it wasn't sought. Only the nearest neighbours are listed, so longer bonds may be left out. HSE06 often makes so wide a gap too narrow, by a few tenths of an eV or, in the widest, by over 2 eV, so levels may lie further from one edge or both than is given, and one just inside the true gap may be missed. The edges' error also passes into the formation energies of charged states, and of those with a shallow or localised carrier.", "The remaining notes are on the crystal's structure and ground state.", "The gap in r²SCAN is typically 20 to 30% too narrow, by our tests."], "caution": "Some of these results are doubtful; see the notes after them.", "values": {"host_band_gap_eV": 6.12, "stable_charges": [0], "further_charges_may_be_stable": true, "transition_levels": [], "formation_energy_with_fermi_level_at_valence_band_top_eV": {"0": 0.12}, "formation_energy_with_fermi_level_in_mid_gap_eV": 0.12, "growth_for_these_energies": {"favours_the_defect": "most", "chemical_potentials_from_elements_at_0_K_eV": {"Dy": -8.2, "Y": -8.03}, "in_equilibrium_with": ["solid Dy₄Hf₃O₁₂ (structure by analogy)"]}}, "structure": {"cell": {"a": 6.336, "b": 6.432, "c": 12.714, "alpha": 99.26, "beta": 99.21, "gamma": 99.31}, "sites": [["Y", "2i", 0.1139, 0.1332, 0.4016], ["Y", "2i", 0.1909, 0.3888, 0.6822], ["Y", "2i", 0.2045, 0.3902, 0.1815], ["Y", "2i", 0.358, 0.6951, 0.9483], ["Hf", "2i", 0.1073, 0.1426, 0.9055], ["Hf", "2i", 0.3525, 0.6708, 0.4476], ["Hf", "2i", 0.4911, 0.9929, 0.7467], ["O", "2i", 0.0647, 0.8337, 0.9622], ["O", "2i", 0.0698, 0.4129, 0.8426], ["O", "2i", 0.0916, 0.8182, 0.4615], ["O", "2i", 0.0952, 0.4338, 0.343], ["O", "2i", 0.1796, 0.0545, 0.7165], ["O", "2i", 0.1851, 0.0328, 0.2039], ["O", "2i", 0.3132, 0.402, 0.028], ["O", "2i", 0.3287, 0.423, 0.534], ["O", "2i", 0.4223, 0.076, 0.9046], ["O", "2i", 0.4263, 0.7005, 0.2944], ["O", "2i", 0.4273, 0.6835, 0.7783], ["O", "2i", 0.476, 0.1161, 0.4106]], "relaxed_in": "r²SCAN", "starting_structure": "a guess, made by putting other elements into another crystal's structure, and relaxing or resizing it with learned potentials"}, "ground_state": {"method": "r²SCAN", "program": "our DFT code", "energy_above_hull_meV_per_atom": 10, "magnetic_order": "none"}, "notes_on_the_results": {"notes": ["Charges from +2 to −2 were calculated, in a supercell of 114 atoms whose images lie 9.7 Å apart. There, at one mean-value k-point, away from Γ, VASP relaxed 20 defect structures with PBEsol, and then, with r²SCAN, the best at each charge that the defect held. A relaxation stops, often at its first step in the second functional, once it is predicted to gain under 4 meV more in the first or 8 meV in the second, and that gain is counted. One that runs out of steps may have up to 50 meV left. The size correction (after Kumagai and Oba) uses a static permittivity of 17 to 21 by axis. Of three sites it is on the one that is lowest at a charge of 0, by 0.01 and 0.01 eV in PBEsol. Its other charges were started only there, and on another site its levels may differ. Of the four sites that Y has, only three were calculated.", "Aligned by the mean electrostatic potential, HSE06's valence-band top lies 0.73 eV below r²SCAN's, and its conduction-band bottom 0.34 eV above r²SCAN's, whose gap is 5.05 eV with the supercell's settings. These values leave out spin–orbit coupling, which hardly changes the ground state's gap. Unless it is said below, a deep level stays put while those edges move, so its depth changes by that edge's shift.", "At a charge of 0, it has 7 O at 2.23 to 2.56 Å, where Y had 7 O at 2.23 to 2.56 Å. At a charge of −2, it has 7 O at 2.22 to 2.58 Å, where Y had 7 O at 2.23 to 2.56 Å. At a charge of +1 the defect has the localised hole. It is shared by two O, which close from 2.65 to 2.32 Å and hold 40% and 37% of its orbital.", "At a charge of +2 it or the atoms near it can rearrange, but the best such structure that was found misses being stable by 0.43 eV where it comes nearest: it has 6 O at 2.13 to 2.42 Å, where Y had 7 O at 2.23 to 2.56 Å (of which 1 O is now 2.75 Å away), and lies 0.3 Å off the site, and one O atom has moved 1.3 Å off its site, and two O have formed a bond of 1.51 Å.", "The following capture's numbers are only for information, and aren't settled, since the energy of one of its two charges isn't. At a charge of −2 the defect can capture a hole from the valence-band top, which frees 5.21 eV. The atoms then move, by 4.6 amu^½ Å in mass-weighted distance, and give 1.16 eV to phonons, so the emission peaks at 4.05 eV. Of that relaxation, 0.16 eV is the correction for the cell's size, mostly for the ions' polarisation beyond it. The motion and its forces are only those within the cell. By the forces that set off that motion, the phonons' mean energy is 49 meV, and so the Huang–Rhys factor is 24. That makes the band 0.56 eV wide at half its height in the cold, and 0.65 eV at 300 K. The two states' parabolas cross 3.5 eV up, which is the classical barrier to capture without light. Any error in HSE06's gap passes into these energies. This capture is at the level (−1/−2), 5.21 eV above the valence-band top and 0.90 eV below the conduction-band bottom. That isn't among the levels above, since the state at a charge of −1 misses being stable by 0.15 eV where it comes nearest. In that state, with one unpaired electron and 60% of the atoms' spin on one Hf and two Y, it has 7 O at 2.22 to 2.58 Å, where Y had 7 O at 2.23 to 2.56 Å.", "At a charge of −2, but for the move of the conduction-band bottom to HSE06's, electrons are bound hardly more deeply than in the perfect crystal, if at all, and may lie on the host. So that charge isn't counted. A hole traps itself beside it by 0.64 eV, and in the perfect crystal by 0.72 eV, so the defect hardly binds it, and the energy and levels at a charge of +1 aren't counted. Whether a charge more negative than 0 is stable isn't known, since that turns on an energy that this method can't give.", "These numbers aren't settled, and are only for information. With the Fermi level at the valence-band top, the formation energy came out at −0.09 eV at a charge of +2, −0.53 eV at +1, 5.63 eV at −1 and 10.85 eV at −2. A localised carrier's energy is from an orbital of the distorted cell without it, and moves with its band edge from r²SCAN to HSE06. Counted from the valence-band top, the runs put the level (+1/0) at 0.64 eV and the level (0/−2) at 5.37 eV.", "The remaining notes are on the crystal's structure and ground state.", "The crystal lies 10 meV per atom above another structure of this formula, one from our own calculations in space group P-1 too but with its atoms arranged differently."]}, "run_times": {"this_property": ["Our DFT code, r²SCAN single point (38 atoms, 24 k-points): 10 s on 16 vCPUs (AMD EPYC).", "Our DFT code, HSE06 single point with band energies (38 atoms, 12 k-points, bands at 6 k-points): 7.8 min on 16 vCPUs (AMD EPYC).", "Our DFT code, r²SCAN single point with band energies (38 atoms, 50 k-points, bands at 4 k-points): 20 s on 16 vCPUs (Intel Xeon).", "Our DFT code, r²SCAN DFPT Γ-point phonons, permittivity and Born charges with their ground state (38 atoms, 24 k-points, further k-points of its own for the field's response): 3.6 min on 16 vCPUs (AMD EPYC).", "pydefect, finite-size charge corrections, 26 runs: 2 to 5 s each on 4 vCPUs (AMD EPYC), summing to 69 s.", "Its runs, timed or not, include those on the perfect crystal, and any on an element, but not those behind its hull of competing phases."]}}